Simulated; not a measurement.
{"formula": "YAlTe2", "space_group": "Pm", "property": "band gap under pressure", "method": {"name": "r²SCAN+rVV10, from cells of slightly less and more volume with the shape and atoms relaxed, at 0 K", "program": "dft", "known_error": "In our tests of r²SCAN on nine mostly stiff crystals without moments, the gap's dE/d ln V was on average 1.0 eV from the measured one and its dE/dP 7 meV per GPa, though a soft crystal's error per GPa can be many times that."}, "caution": "Some of these results are doubtful; see the notes after them.", "values": {"gap_slope_with_pressure_meV_per_GPa": -49.2, "gap_slope_with_log_volume_eV": 2.74, "least_direct_gap_slope_with_log_volume_eV": 2.65, "hydrostatic_bulk_modulus_GPa": 55.7}, "structure": {"cell": {"a": 4.261, "b": 4.252, "c": 6.21, "beta": 109.81}, "sites": [["Y", "1a", 0, 0, 0], ["Al", "1b", 0.2663, 0.5, 0.384], ["Te", "1a", 0.715, 0, 0.4076], ["Te", "1b", 0.4199, 0.5, 0.8376]], "relaxed_in": "r²SCAN+rVV10", "starting_structure": "a calculated one from the Alexandria database"}, "ground_state": {"method": "r²SCAN+rVV10", "program": "dft", "energy_above_hull_meV_per_atom": 85, "band_gap_eV": 0.08, "band_gap_with_spin_orbit_eV": 0.0, "magnetic_order": "none"}, "notes_on_the_results": {"notes": ["With 1% less and more volume (steps of 0.01 in ln V), and the shape and atoms relaxed, the pressure changes by +0.57 and −0.55 GPa, which is a bulk modulus of 55.7 GPa. Each 1% of volume changes a by 0.39%, b by 0.27% and c by 0.32%, and the angles too.", "The r²SCAN+rVV10 gap changes by −28 meV when squeezed and by +27 meV when stretched, so dE/d ln V is 2.74 eV and dE/dP is −49.2 meV per GPa.", "The least direct gap changes by −27 meV when squeezed and by +26 meV when stretched, so its dE/d ln V is 2.65 eV and its dE/dP is −47.6 meV per GPa.", "Spin–orbit coupling closes the gap in r²SCAN+rVV10, so these values, which leave it out, may be far off.", "The remaining notes are on the crystal's structure and ground state.", "In r²SCAN+rVV10, a gap as narrow as this crystal's is often half the real one, or less."]}, "run_times": {"this_property": ["r²SCAN+rVV10 relaxation in a fixed cell, 9 runs (4 atoms, 350 k-points): from 7 s to 13 s (both of those: 4 steps) on 16 vCPUs, summing to 86 s.", "r²SCAN+rVV10 single point with band energies, 3 runs (4 atoms, 216 k-points): from 5 s (bands at 344 k-points) to 10 s (bands at 308 k-points) on 16 vCPUs (AMD EPYC), summing to 23 s.", "Together these used 29 vCPU-minutes."]}}